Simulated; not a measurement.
{"formula": "SmFeO3", "space_group": "Pnma", "property": "the gap and the moments in a hybrid functional", "method": {"name": "a hybrid functional, starting from the crystal as relaxed in r²SCAN+U (U = 2.5 eV on Fe)", "program": "dft", "settings": {"hybrid": "r2SCAN0"}, "run_in": "r²SCAN0", "as_run": ["The DFT code calculated the crystal as relaxed in r²SCAN+U, with no atom moved and in its magnetic order, in r²SCAN0, which has 25% exact exchange at every range, with the rest of exchange and correlation from r²SCAN."], "in_general": "Bands and any moments are made self-consistent in the hybrid from the ground state's magnetic order, with atoms held and without spin–orbit coupling. The less a crystal screens, the more exact exchange it needs. In our tests against 125 nonmagnetic solids' measured gaps, HSE06 was mostly nearer where PBE0 gave under 5 eV, which averaged 0.5 too wide. PBE0 was nearer above. Beyond 6.5 eV both fell short. The DFT code gives the levels and the moments, and our own scripts find the band edges among them.", "caveats": ["The 4f electrons of Sm are held in the core, so these bands lack their levels, some of which may really lie inside a gap.", "Our PAW files hold the 4f electrons of Sm in the core, as those of a trivalent ion, so its 4f moments and levels are left out unless a method treats that shell by name."]}, "notes": ["The DFT code calculated the crystal as relaxed in r²SCAN+U, with no atom moved and in its magnetic order, in r²SCAN0, which has 25% exact exchange at every range, with the rest of exchange and correlation from r²SCAN.", "The 4f electrons of Sm are held in the core, so these bands lack their levels, some of which may really lie inside a gap."], "structure": {"cell": {"a": 5.626, "b": 7.716, "c": 5.384}, "sites": [["Sm", "4c", 0.061, 0.25, 0.5157], ["Fe", "4a", 0, 0, 0], ["O", "4c", 0.4697, 0.25, 0.4024], ["O", "8d", 0.2012, 0.5512, 0.3]], "relaxed_in": "r²SCAN+U (U = 2.5 eV on Fe)", "starting_structure": "a measured one from the Crystallography Open Database"}, "values": {"band_gap_by_r²SCAN0_in_eV": 5.09}, "notes_on_the_results": {"notes": ["Band gap (r²SCAN0): 5.09 eV, direct, at the zone-boundary point k = (0, 0.5, 0.5). r²SCAN+U's own gap is 2.67 eV, and direct. Here k is in the reciprocal axes of the conventional cell.", "Moments in r²SCAN0: Fe 4.07 (3.93 before) μB, with a net moment of 0.00 μB per formula unit."]}, "run_times": {"this_calculation": ["r²SCAN0 single point with band energies (20 atoms, 36 k-points, bands at 8 k-points, spin-polarised): 7.0 min on 16 vCPUs (Intel Xeon)."]}}